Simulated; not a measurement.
{"material": "amorphous HfSiO₄", "defect": "Sc in place of Hf", "method": "These results are calculated by density functional theory, in the hybrid HSE06 unless a key names another functional. The film is modelled by 6 periodic cells, with no surface, which were chosen from 8 for a low energy, a wide gap and few dangling bonds. First the learned potential PET-MAD-S 1.6 quenched them from the melt at about 70 K/ps, with springs to keep hot anions from pairing. r²SCAN then aged each by keeping whichever of over 100 local disturbances lowered it, and r²SCAN+rVV10 relaxed it to zero stress. Plain r²SCAN then relaxed its atoms once more. Each site is a random Hf atom of a cell. The film only relaxes about the defect, and isn't melted or annealed with it, so an impurity that was there during growth may be bonded otherwise. Our plane-wave PAW DFT code relaxed each charge at fixed volume and spin, first in r²SCAN (500 eV) from distorted starts and from the neighbouring charges' structures, and then in HSE06 (450 eV) from the best of those, at Γ. Spin–orbit coupling and zero-point motion are left out. Charged cells have Kumagai and Oba's correction, and vertical levels that of Gake et al., both in our own code, with the film's dielectric constants from perturbation theory in r²SCAN, at Γ in one to three of its cells.", "known_error": "In our tests, mostly on vacancies, H and main-group guests in oxides and nitrides, a site's thermodynamic level in HSE06 moved by 0.05 eV in VASP at the same structures (root mean square), by 0.2 in a cell four times as large, and by 0.2 with 60% more starts, which moved a mean of six sites by 0.1. Most hardly moved, and a few by 1 eV or more. Those starts moved HSE06's vertical levels by 0.4 eV, and formation energies in both HSE06 and r²SCAN by 0.2, apart from two sites in Si₃N₄. Where we compared them, HSE06's gaps of such cells lay from about 1.5 eV under measured ones (SiO₂ and AlN) to about 1 over (Nb₂O₅), so whether a level near an edge is in a real film's gap isn't settled.", "check_against_measurements": "In HSE06, eleven vertical levels in amorphous oxides were 0.9 eV from measured absorption, photoemission and detrapping energies (root mean square), which misses our bar of 0.6, though an absorption also has the attraction that these leave out. The error in a change was 1.2 eV, against 2.1 for predicting none. HSE06's thermodynamic levels in two silicate glasses failed against redox potentials in melts: under 80% of pairs were in order, and changes were worse than predicting none. A melt compensates each charge and these cells don't, and the errors follow the defect's charge, by about 1 eV for each unit.", "definitions": "A level is the Fermi level at which two relaxed charges are equal in energy, whatever barrier lies between them. A vertical level keeps the atoms of its first charge, and has no attraction between electron and hole. Each method's edges are its own highest filled and lowest empty levels of the same cell with nothing added. They can be tail states, and they and the film's own traps can lie on the miscoordinated atoms that a fast quench leaves. U is the level at which a charge gains an electron less that at which it loses one. It is given only at sites where every carrier is on or beside the defect, and the spin on the Sc changes in both steps with no bond between anions made or broken, so its mean needn't be the difference of the mean levels. A carrier counts as spread if under about half of it lies in a sphere of 15 atoms' volume. So small a cell can't hold a shallow, hydrogen-like state. A state with no unpaired electron is spin-restricted. Each method has its own state of each charge, which is the lowest that it found, except that one with a spread carrier has to be 0.7 eV lower to count, and one with a carrier trapped elsewhere 0.5 eV. Charges that weren't tried can be lower, as the film itself can trap further carriers. A bond is any contact within 0.45 Å of the covalent radii's sum that no third atom bridges at over 80°. Formation energies have the Fermi level at the method's own valence edge, and exchange atoms with hcp Sc and hcp Hf. They leave out what the glass itself gained, where undoing the defect shows a gain. If the Sc held all the change, its formal valence would be the charge plus 4. An atom's spin or share is that in its Voronoi cell.", "charges_tried": ["0", "−1"], "site": "3 of 6", "place_angstrom": [11.29, 7.45, 7.28], "bonds_of_the_Hf_that_was_there_in_r2scan": "O at 1.95, O at 2.02, O at 2.06, O at 2.14, O at 2.18, O at 2.46, O at 2.81 Å", "the_host_cells_atoms_by_number_of_bonds_in_r2scan": {"Hf": {"5": 3, "6": 9, "7": 6}, "O": {"2": 35, "3": 35, "4": 2}, "Si": {"4": 18}}, "structure_before_relaxing_made_from_the_r2scan_host": {"lattice_angstrom": [[11.518, -0.113, 0.34], [-0.113, 11.461, 0.199], [0.34, 0.199, 11.289]], "positions_angstrom": {"Hf1": [7.66, 9.2, 2.18], "Hf2": [6.88, 6.23, 3.73], "Hf3": [9.66, 10.24, 7.6], "Hf4": [7.88, 3.55, 4.8], "Hf5": [10.28, 5.76, 9.98], "Hf6": [1.87, 8.16, 2.47], "Hf7": [10.61, 1.58, 5.61], "Hf8": [9.3, 8.92, 10.45], "Hf9": [7.27, 6.75, 11.38], "Hf10": [7.3, 0.22, 5.04], "Hf11": [2.53, 3.62, 5.85], "Hf12": [1.2, 1.51, 1.29], "Hf13": [2.42, 6.29, 8.42], "Hf14": [5.84, 5.38, 6.86], "Hf15": [1.48, 0.86, 7.5], "Hf16": [9.59, 0.59, 2.69], "Hf17": [4.98, 1.98, 6.75], "O18": [6.54, 9.59, 6.0], "O19": [5.34, 0.03, 6.17], "O20": [5.98, 5.49, 8.83], "O21": [7.21, 1.67, 10.68], "O22": [5.86, 9.75, 2.57], "O23": [10.62, 7.07, 11.47], "O24": [10.53, 7.1, 2.91], "O25": [0.44, 6.56, 8.76], "O26": [6.72, 6.99, 5.91], "O27": [11.37, 9.42, 6.47], "O28": [9.76, 3.47, 5.84], "O29": [6.53, 2.09, 5.36], "O30": [7.47, 4.14, 2.76], "O31": [2.27, 10.68, 8.38], "O32": [4.5, 3.94, 6.6], "O33": [4.78, 9.69, 8.24], "O34": [9.92, 5.5, 7.9], "O35": [4.1, 11.14, 3.84], "O36": [10.92, 6.75, 5.5], "O37": [9.6, 9.0, 1.24], "O38": [0.94, 3.48, 1.36], "O39": [8.79, 10.44, 9.35], "O40": [4.07, 6.64, 6.83], "O41": [8.59, 7.06, 9.86], "O42": [3.47, 5.2, 9.66], "O43": [3.64, 10.18, 10.57], "O44": [4.86, 0.98, 9.79], "O45": [3.94, 9.11, 5.83], "O46": [4.98, 6.28, 3.23], "O47": [0.95, 9.36, 3.75], "O48": [2.9, 8.11, 9.14], "O49": [2.88, 7.24, 4.4], "O50": [5.47, 6.03, 11.29], "O51": [6.28, 4.71, 4.91], "O52": [9.72, 2.86, 8.24], "O53": [4.51, 0.02, 1.01], "O54": [0.67, 8.42, 0.95], "O55": [7.76, 8.18, 4.07], "O56": [0.88, 2.35, 5.79], "O57": [3.36, 9.27, 2.07], "O58": [7.47, 6.99, 1.95], "O59": [11.11, 0.34, 1.5], "O60": [1.78, 7.71, 6.72], "O61": [3.01, 4.6, 4.2], "O62": [3.63, 1.87, 4.95], "O63": [3.06, 2.02, 7.4], "O64": [8.87, 5.54, 4.36], "O65": [5.37, 3.51, 10.48], "O66": [1.83, 4.95, 7.04], "O67": [8.08, 4.77, 0.2], "O68": [8.18, 10.69, 3.71], "O69": [2.5, 6.3, 2.16], "O70": [0.56, 1.94, 8.87], "O71": [9.82, 1.42, 10.4], "O72": [8.67, 0.18, 6.36], "O73": [10.49, 8.63, 8.75], "O74": [10.81, 3.91, 10.33], "O75": [2.63, 1.03, 11.13], "O76": [8.84, 8.62, 6.59], "O77": [10.95, 2.26, 3.45], "O78": [10.83, 11.32, 4.65], "O79": [7.52, 8.84, 11.43], "O80": [8.19, 11.25, 1.25], "O81": [11.07, 0.33, 7.19], "O82": [8.67, 1.66, 4.22], "O83": [1.79, 11.28, 5.4], "O84": [9.98, 4.26, 1.9], "O85": [8.54, 2.22, 1.32], "O86": [6.26, 2.34, 8.23], "O87": [11.47, 4.84, 3.86], "O88": [7.74, 4.32, 6.9], "O89": [2.12, 1.01, 2.9], "Si90": [3.19, 7.68, 5.93], "Si91": [7.57, 8.34, 5.68], "Si92": [10.4, 6.05, 4.17], "Si93": [11.27, 3.71, 2.73], "Si94": [9.3, 4.13, 7.3], "Si95": [10.69, 7.78, 1.45], "Si96": [8.47, 3.89, 1.51], "Si97": [5.95, 2.17, 9.79], "Si98": [3.33, 9.64, 9.08], "Si99": [4.42, 10.41, 2.42], "Si100": [5.05, 9.92, 6.68], "Si101": [5.02, 5.05, 10.07], "Si102": [3.41, 5.94, 3.43], "Si103": [0.46, 10.37, 4.87], "Si104": [4.0, 0.22, 10.91], "Si105": [8.57, 1.3, 11.39], "Si106": [2.99, 0.63, 4.18], "Si107": [10.66, 2.5, 9.55], "Sc108": [11.29, 7.45, 7.28]}}, "gap_in_hse06_ev": 6.04, "gap_in_r2scan_ev": 4.88, "levels": [{"charges": "0/−1", "above_valence_edge_in_hse06_ev": 0.94, "below_conduction_edge_in_hse06_ev": 5.1, "above_valence_edge_in_r2scan_ev": 0.35, "notes_on_hse06": ["Here the spin changes on the atoms beside the Sc, and hardly on the Sc itself."]}], "vertical_levels": [{"from_charge": "0", "to_charge": "−1", "above_valence_edge_in_hse06_ev": 2.29, "below_conduction_edge_in_hse06_ev": 3.74}], "states_in_hse06": [{"charge": "0", "unpaired_electrons": 1, "carriers": "on or beside the defect", "lowest_of_the_charges_tried_at_fermi_levels": "below 0.94 eV", "formation_energy_in_r2scan_ev": 2.63, "bonds_of_the_added_Sc": "O at 1.92, O at 2.02, O at 2.08, O at 2.09, O at 2.33, O at 2.78 Å", "atoms_with_most_spin": [{"atom": "O25", "spin": 0.51, "from_the_added_atom_angstrom": 2.3, "bonds": "Hf at 2.04, Hf at 2.12, Sc at 2.33 Å"}, {"atom": "O66", "spin": 0.45, "from_the_added_atom_angstrom": 3.3, "bonds": "Hf at 2.01, Hf at 2.06 Å"}], "other_minima": [{"uncorrected_energy_over_this_in_hse06_ev": 0.1, "unpaired_electrons": 1, "carriers": "some trapped elsewhere in the film"}, {"uncorrected_energy_over_this_in_hse06_ev": 0.35, "unpaired_electrons": 1}], "unpaired_electrons_tried_in_either_method": [1], "starts": {"HSE06": 3, "r²SCAN": 8}, "largest_force_ev_per_angstrom": 0.033, "relaxed_positions_of_atoms_that_moved_over_0.15_angstrom": {"O25": [0.47, 6.37, 8.71], "O34": [9.8, 5.35, 8.01], "O52": [9.7, 2.71, 8.19]}}, {"charge": "−1", "unpaired_electrons": 0, "lowest_of_the_charges_tried_at_fermi_levels": "above 0.94 eV", "formation_energy_in_r2scan_ev": 2.97, "correction_included_in_hse06_ev": 0.32, "bonds_of_the_added_Sc": "O at 1.93, O at 2.02, O at 2.09, O at 2.12, O at 2.26, O at 2.72 Å", "unpaired_electrons_tried_in_either_method": [0], "starts": {"HSE06": 1, "r²SCAN": 6}, "largest_force_ev_per_angstrom": 0.009, "relaxed_positions_of_atoms_that_moved_over_0.15_angstrom": {"O34": [9.82, 5.38, 7.99]}}]}